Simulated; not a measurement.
{"formula": "WS2", "space_group": "P6_3/mmc", "property": "pair of antisites", "of": {"defect": "S and W on each other's sites", "charge": 0}, "method": {"name": "r²SCAN+rVV10 supercell, relaxed in a fixed cell", "program": "dft", "known_error": "It wasn't checked against measurement; in seven tests a larger cell changed it by up to 0.34 eV, and may change it by more where the two atoms aren't neighbours or leave their sites."}, "notes": ["Two nearby atoms of unlike elements, from among S and W, were exchanged in a supercell of 72 atoms that repeats every 11.0 Å, and all atoms were relaxed in the fixed cell.", "Only the neutral defect was calculated, though in a crystal with a gap a charged one may cost less.", "The values leave out spin–orbit coupling.", "The remaining notes are on the crystal's structure and ground state.", "The gap in r²SCAN+rVV10 is typically 20 to 30% too narrow, by our tests."], "values": {"energy_to_exchange_two_nearby_atoms_eV": 9.82}, "structure": {"cell": {"a": 3.17, "c": 12.492}, "sites": [["W", "2c", "1/3", "2/3", 0.25], ["S", "4f", "1/3", "2/3", 0.6249]], "relaxed_in": "r²SCAN+rVV10", "starting_structure": "a measured one from the Crystallography Open Database"}, "ground_state": {"method": "r²SCAN+rVV10", "program": "dft", "energy_above_hull_meV_per_atom": 0, "magnetic_order": "none"}, "notes_on_the_results": {"notes": ["The pair is S–W (2.41 Å), whose exchange takes 9.82 eV.", "The mean distance to the atoms that were nearest to each site goes from 2.41 to 2.65 Å with W on S's site and from 2.41 to 2.58 Å with S on W's site. The distances that shorten by 0.4 Å or more, to under 3.6 Å, are 2 S–W from 3.17 to 2.40 Å, 1 S–W from 3.17 to 2.48 Å, 1 W–W from 3.98 to 3.32 Å and 2 S–S from 3.98 to 3.34 Å. Besides, 1 S and 1 W move by 0.7 to 0.9 Å.", "The crystal's gap in r²SCAN+rVV10 is 1.13 eV, and the swap leaves 2.0 empty states in it, about 0.8 eV above the valence band. Further empty levels lie down to about 0.3 eV under the conduction band, and its filled levels lie up to about 0.2 eV above the valence band.", "A learned potential (PET-OMat) gave DFT its first guess. It also pushed the atoms around this pair to look for other minima, and the lowest that it reached in that way led DFT to the form that counts. Also relaxed: the same pair from its first guess, 0.26 eV higher."]}, "run_times": {"this_property": ["The learned potential PET-OMat, relaxations of a supercell with an antisite pair (72 atoms, 1 defect position): 53 s on 16 vCPUs (AMD EPYC).", "r²SCAN+rVV10 relaxation in a fixed cell, 5 runs (72 atoms, 2×2×2 k-mesh): from 2.2 min (4 steps) to 14 min (10 steps) on 16 vCPUs, summing to 46 min.", "r²SCAN+rVV10 single point, 4 runs (72 atoms): from 97 s to 3.3 min (both of those: 2×2×2 k-mesh, spin-polarised) on 16 vCPUs (AMD EPYC), summing to 10 min.", "r²SCAN+rVV10 single point, 2 runs (6 atoms): 3 s (96 k-points) and 4 s (324 k-points) on 4 vCPUs (AMD EPYC).", "Together these used 15 vCPU-hours.", "Its runs, timed or not, include those on the perfect crystal."]}}